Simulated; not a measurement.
{"formula": "SrP2", "space_group": "P2_1/c", "property": "surface energy and band edges", "of": {"face": "(1 1 -1)", "termination": "P, with P at 0.36 Å and Sr at 0.58 Å beneath it as cut"}, "method": {"name": "r²SCAN on a slab, with HSE06 for the band edges that are marked so", "program": "dft", "known_error": "In our tests on ten faces, ionisation energies were on average 0.4 eV off in HSE06 and 0.8 in r²SCAN, and up to 1.1 and 1.7 too low (MgO), and seven faces' affinities 0.3 and 0.4 eV off on average, and up to 0.9 and 1.2; the surface energy is untested."}, "notes": ["The band edges are the crystal's own, and leave out the face's states in the gap.", "The cut isn't flat, but goes round some atoms.", "The cut breaks 19.3 Sr–P (3.06 to 3.29 Å) and 2.4 P–P (2.24 Å) bonds per nm², for the two new faces together.", "The slab is bare and stoichiometric. A learned potential (PET-OMat) chose its cut and starting positions, from which r²SCAN relaxed it, with its middle held. A reconstruction may have been missed."], "caution": "Some of these results are doubtful; see the notes after them.", "values": {"surface_energy_J_per_m2": 0.75, "ionisation_energy_eV": 3.57, "electron_affinity_eV": 2.52, "ionisation_energy_hse06_eV": 3.83, "electron_affinity_hse06_eV": 2.38, "gap_at_face_eV": 0.31, "filled_surface_states_above_valence_top_eV": 0.13, "empty_surface_states_below_conduction_bottom_eV": 0.6, "tensile_surface_stress_averaged_over_directions_N_per_m": 0.5, "outer_atoms_move_out_from_slab_middle_A": {"P": -1.04}}, "structure": {"cell": {"a": 6.152, "b": 11.947, "c": 7.499, "beta": 126.8}, "sites": [["Sr", "2a", 0, 0, 0], ["Sr", "4e", 0.2907, 0.1667, 0.6869], ["P", "4e", 0.1609, 0.6932, 0.3326], ["P", "4e", 0.2912, 0.6319, 0.9345], ["P", "4e", 0.4309, 0.6017, 0.2831]], "relaxed_in": "r²SCAN", "starting_structure": "a calculated one from the Materials Project", "slab": {"atoms": 54, "thickness_A": 15.9, "surface_cell": {"a": 6.23, "b": 13.44, "gamma": 97.0}}}, "ground_state": {"method": "r²SCAN", "program": "dft", "energy_above_hull_meV_per_atom": 0, "magnetic_order": "none"}, "notes_on_the_results": {"notes": ["Relaxing moves P atoms by up to 1.2 Å, so the values are of a face that has rearranged, and may no longer end as it was cut.", "Another cut of this face gives 0.7 J/m².", "The remaining notes are on the crystal's structure and ground state.", "At its size, the gap in r²SCAN is typically 20 to 40% too narrow, by our tests, and can be under half the real one."]}, "run_times": {"this_property": ["The learned potential PET-OMat, first guess at the structure, which DFT may not use (18 atoms): 11 s on 4 vCPUs (Intel Xeon).", "The learned potential PET-OMat, screening and relaxations of candidate slabs, 3 runs (at most 128 atoms): from 69 s (1 face) to 6.2 min (14 faces) on 16 vCPUs, summing to 10 min.", "r²SCAN relaxation in a fixed cell, 10 runs (cell with vacuum): from 37 s (72 atoms, 6 k-points, 6 steps) to 7.8 min (108 atoms, 12 k-points, 9 steps) on 16 vCPUs (Intel Xeon), summing to 24 min.", "r²SCAN single point, 15 runs: from 9 s (18 atoms, 90 k-points) to 7.2 min (108 atoms, 25 k-points, cell with vacuum) on 16 vCPUs (Intel Xeon), summing to 19 min.", "r²SCAN single point (18 atoms, 585 k-points): 98 s on 4 vCPUs (Intel Xeon 6975P-C).", "r²SCAN single point, 2 runs (36 atoms): 7 s (3×3×3 k-mesh) and 17 s (9 k-points, cell with vacuum) on 16 vCPUs (AMD EPYC).", "HSE06 single point with band energies (18 atoms, 40 k-points, bands at 5 k-points): 26 s on 32 vCPUs (Intel Xeon).", "r²SCAN single point with band energies, 2 runs (18 atoms, bands at 1 k-point): 10 s (18 k-points) and 15 s (40 k-points) on 4 vCPUs (Intel Xeon).", "r²SCAN single point with band energies, 3 runs (cell with vacuum): from 1.7 min (54 atoms, 15 k-points, bands at 17 k-points) to 6.7 min (108 atoms, 25 k-points, bands at 14 k-points) on 16 vCPUs (Intel Xeon), summing to 11 min.", "HSE06 single point, 4 runs (cell with vacuum): from 94 s (36 atoms, 4 k-points) to 7.8 min (72 atoms, 4 k-points) on 16 vCPUs (Intel Xeon), summing to 15 min.", "r²SCAN relaxation in a fixed cell (36 atoms, 6 k-points, cell with vacuum, 7 steps): 21 s on 16 vCPUs (AMD EPYC).", "Together these used 22 vCPU-hours.", "These runs were for 5 cuts of its faces together."]}}